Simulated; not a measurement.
{"formula": "HfZrO4", "space_group": "P-1", "property": "phonon-limited carrier mobility", "of": {"carriers": "electrons"}, "method": {"name": "Iterated Boltzmann equation with all phonons and electron–phonon matrix elements in PBEsol at the structure given, dipoles and quadrupoles included, on bands that our own script fitted to HSE06's, without spin–orbit coupling", "program": "ABINIT 10.8.3, and our DFT code for HSE06's bands", "known_error": "It leaves out defects and polarons, and in our tests on oxides of early transition metals, for KTaO₃'s and anatase's electrons, it gave five and eight times the measured mobilities."}, "notes": ["The mobility is the ordered model's. Order can split the bands' edges, and scattering by disorder is left out, so the disordered alloy's may be several times lower.", "The conductivity mass is the harmonic mean over three axes.", "In an oxide whose conduction band is made of d states, as this one's may be, the electrons drag a distortion of the lattice along. This calculation leaves that out, and gave two such oxides five and eight times their measured mobilities.", "Values without an axis are means over directions.", "The acoustic phonons' share is that of the resistivity's mean over directions, on the coarser mesh of wavevectors.", "The remaining notes are on the crystal's structure and ground state.", "The gap in r²SCAN is typically 20 to 30% too narrow, by our tests."], "values": {"drift_mobility_300K_cm2_per_V_s": 19, "principal_drift_mobility_300K_cm2_per_V_s": [6.3, 25, 27], "weighted_mobility_300K_cm2_per_V_s": 55, "diffusion_coefficient_300K_cm2_per_s": 0.49, "momentum_relaxation_time_300K_fs": 18, "acoustic_branches_share_of_resistance_to_nearest_5_percent": 10, "conductivity_mass_300K_in_electron_masses": 1.6, "principal_conductivity_mass_300K_in_electron_masses": [1.1, 1.3, 5.9], "density_of_states_mass_of_all_valleys_300K_in_electron_masses": 2.0, "effective_density_of_states_300K_1e19_per_cm3": 7.2, "modelled_seebeck_coefficient_at_1e18_per_cm3_300K_microvolt_per_K": -520, "modelled_highest_power_factor_300K_microwatt_per_cm_K2": 5.3, "electronic_permittivity": 4.4, "static_permittivity": 19.7, "highest_phonon_energy_meV": 100}, "structure": {"cell": {"a": 5.134, "b": 5.204, "c": 5.313, "alpha": 89.89, "beta": 80.57, "gamma": 89.85}, "sites": [["Hf", "2i", 0.223, 0.4588, 0.2084], ["Zr", "2i", 0.2246, 0.0427, 0.7095], ["O", "2i", 0.0505, 0.7553, 0.9783], ["O", "2i", 0.052, 0.7404, 0.4781], ["O", "2i", 0.429, 0.1673, 0.3436], ["O", "2i", 0.4319, 0.3343, 0.8448]], "relaxed_in": "r²SCAN", "starting_structure": "an ordered model of a disordered alloy, made by putting other elements into a structure from the Materials Project or the Crystallography Open Database and relaxing it with the learned potential PET-OMat"}, "ground_state": {"method": "r²SCAN", "program": "our DFT code", "energy_above_hull_meV_per_atom": 0, "magnetic_order": "none"}, "notes_on_the_results": {"notes": ["The electrons lie in one valley at the zone-boundary point k = (0.5, 0, 0) in the cell's reciprocal vectors. The band's next minimum is 0.47 eV further from the gap, in one valley at Γ.", "The permittivities are PBEsol's, with its gap widened by 1.65 eV, as much as HSE06 widens it between PBEsol's edges. With so large a part from the lattice, this calculation tends to overstate the static permittivity, sometimes twofold or more. 1/ε∞ − 1/ε₀, together with the polar phonons' energy, sets how strongly those of long wavelength scatter. At shorter wavelengths the scattering keeps more of PBEsol's own screening.", "The Seebeck coefficient and the power factor are from a model with these carriers alone, in which the conductivity is a power of the energy, fitted to the Boltzmann equation's solution. The power factor is the highest within the doping that the model covers, at about 7 × 10¹⁹ per cm³. The model leaves out scattering by dopants, screening by their carriers, and phonon drag. In our tests on 19 samples of seven crystals, within the doping that it covers, the model gave 0.3 to 1.4 times the measured Seebeck coefficients, and typically 0.8 times. It gave 1.2 to 6 times four measured power factors. Whether a crystal with so wide a gap can be doped that far isn't calculated. With a third as many wavevectors the power factor is 18% higher.", "With PBEsol's own bands (conductivity mass 1.6 mₑ) and electronic permittivity (5.1), the mobility would be about the same. With a third as many wavevectors for the carriers, the mobility is 6% higher. That is for the mean. The coarser mesh gives principal values of 6.7, 26 and 29."]}, "run_times": {"this_property": ["ABINIT, PBEsol search for band valleys with its ground state (12 atoms): 15 min on 32 vCPUs (AMD EPYC).", "ABINIT, PBEsol DFPT electron–phonon coupling with its ground state and iterative Boltzmann mobilities (12 atoms, 3×3×3 q-mesh, k-meshes up to 22×18×12 near the band edge): 5.4 h on 60 vCPUs (AMD EPYC)."]}}